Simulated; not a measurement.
{"formula": "BiInTeO6", "space_group": "P-31c", "property": "Bader charges", "method": {"name": "r²SCAN, with Bader's analysis of the density", "program": "our DFT code", "known_error": "In our tests on over 100 crystals, our DFT code's and VASP's mean charges of an element differed by 0.01 e in the median, and by about 0.3 e at most, in perchlorates, where our DFT code's match a calculation with all the electrons."}, "notes": ["A Bader charge is not an oxidation state: in a salt it's usually smaller, and in an alloy it also counts how the atoms share the space.", "Our own script averages the atoms' charges, and gives any maximum of the density on a bond between two like atoms of a non-metal or metalloid to those atoms.", "The values leave out spin–orbit coupling.", "The remaining notes are on the crystal's structure and ground state.", "With spin–orbit coupling a gap in r²SCAN is usually too narrow, so it needn't be nearer the real one than the gap without."], "structure": {"cell": {"a": 5.42, "c": 9.764}, "sites": [["Bi", "2b", 0, 0, 0], ["In", "2c", "1/3", "2/3", 0.25], ["Te", "2d", "2/3", "1/3", 0.25], ["O", "12i", 0.0312, 0.378, 0.6386]], "relaxed_in": "r²SCAN", "starting_structure": "a calculated one from the Alexandria database"}, "values": {"mean_charges_e": {"Bi": 2.11, "In": 2.0, "Te": 3.4, "O": -1.25}, "mean_basin_volumes_Å3": {"Bi": 18.2, "In": 11.8, "Te": 8.6, "O": 14.3}}, "ground_state": {"method": "r²SCAN", "program": "our DFT code", "energy_above_hull_meV_per_atom": 22, "magnetic_order": "none"}, "notes_on_the_results": {"notes": ["The remaining notes are on the crystal's structure and ground state.", "Without spin–orbit coupling, a wide gap in r²SCAN of an oxide of Bi is typically within about 10% of the measured edge of absorption."]}, "run_times": {"this_property": ["Our DFT code, r²SCAN single point with Bader charges (18 atoms, 196 k-points): 16 s on 4 vCPUs (AMD EPYC)."]}}